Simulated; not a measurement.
{"formula": "C13H18BrNO2", "space_group": "P-1", "property": "spin–orbit splittings at the band edges", "method": {"name": "r²SCAN with spin–orbit coupling", "program": "dft", "known_error": "In our tests on 11 semiconductors with no atom heavier than tellurium, r²SCAN's split-off energies were typically 5% under the measured ones (in Carrier and Wei, arXiv:cond-mat/0403409), while its gaps are usually too narrow, and its spin splittings have had only one test against measurement (Sakano et al., arXiv:1205.3005)."}, "notes": ["The bands, and so the gap, were made self-consistent with spin–orbit coupling, with no atom moved.", "The crystal has an inversion, which with time reversal keeps every level twofold, so no band's spins are split.", "Coordinates of k are in the reciprocal axes of the conventional cell.", "The remaining notes are on the crystal's structure and ground state.", "In a crystal of molecules, the gap in r²SCAN+rVV10 was typically 35 to 45% narrower than by G₀W₀ in our tests."], "structure": {"cell": {"a": 5.469, "b": 7.281, "c": 16.75, "alpha": 92.09, "beta": 98.33, "gamma": 107.33}, "sites": [["C", "2i", 0.0042, 0.3252, 0.2169], ["C", "2i", 0.0178, 0.1662, 0.8225], ["C", "2i", 0.0445, 0.7288, 0.7059], ["C", "2i", 0.1561, 0.322, 0.3594], ["C", "2i", 0.1634, 0.8327, 0.3253], ["C", "2i", 0.2078, 0.6825, 0.9266], ["C", "2i", 0.2146, 0.7234, 0.8494], ["C", "2i", 0.2189, 0.9019, 0.2432], ["C", "2i", 0.2583, 0.4293, 0.2076], ["C", "2i", 0.4043, 0.9009, 0.3899], ["C", "2i", 0.4079, 0.4237, 0.3509], ["C", "2i", 0.447, 0.7329, 0.9888], ["C", "2i", 0.4551, 0.4768, 0.2741], ["H", "2i", 0.0088, 0.8845, 0.3435], ["H", "2i", 0.0256, 0.6122, 0.9471], ["H", "2i", 0.1111, 0.1596, 0.9494], ["H", "2i", 0.1037, 0.3228, 0.8261], ["H", "2i", 0.0902, 0.6747, 0.32], ["H", "2i", 0.1455, 0.0261, 0.0941], ["H", "2i", 0.1682, 0.102, 0.8118], ["H", "2i", 0.1834, 0.8098, 0.0829], ["H", "2i", 0.2397, 0.8081, 0.6976], ["H", "2i", 0.2919, 0.0601, 0.248], ["H", "2i", 0.3021, 0.4741, 0.1489], ["H", "2i", 0.3728, 0.8488, 0.2254], ["H", "2i", 0.3701, 0.8412, 0.4475], ["H", "2i", 0.4033, 0.7961, 0.8335], ["H", "2i", 0.3494, 0.4423, 0.7332], ["H", "2i", 0.4703, 0.0581, 0.4009], ["H", "2i", 0.4376, 0.5373, 0.5974], ["H", "2i", 0.4364, 0.143, 0.6289], ["O", "2i", 0.3335, 0.216, 0.0341], ["O", "2i", 0.4172, 0.7215, 0.0621], ["N", "2i", 0.0521, 0.8817, 0.0971], ["Br", "2i", 0.0829, 0.2514, 0.4635]], "relaxed_in": "r²SCAN+rVV10", "starting_structure": "a measured one from the Crystallography Open Database"}, "values": {"r²SCAN_gap_without_the_coupling_eV": 3.07, "r²SCAN_gap_with_the_coupling_eV": 3.07, "valence_top_at": "zone-boundary point k = (0.5, 0, 0)", "conduction_bottom_at": "zone-boundary point k = (0, 0.5, 0)", "valence_spin_splitting_meV": 0, "valence_spin_splitting_coefficient_α_eV_Å": 0, "conduction_spin_splitting_meV": 0, "conduction_spin_splitting_coefficient_α_eV_Å": 0}, "ground_state": {"method": "r²SCAN+rVV10", "program": "dft", "energy_above_hull_meV_per_atom": 159, "magnetic_order": "none"}, "notes_on_the_results": {"notes": ["Without the coupling, neither edge is a threefold level that lies clear of the other bands, so no split-off energy is given."]}, "run_times": {"this_property": ["r²SCAN single point, 2 runs (70 atoms): 15 s (18 k-points) and 42 s (70 k-points) on 16 vCPUs (Intel Xeon).", "r²SCAN single point with band energies, 2 runs (70 atoms, 18 k-points): 13 s (bands at 36 k-points) and 38 s (bands at 68 k-points) on 16 vCPUs.", "r²SCAN+SOC single point with band energies (70 atoms, 18 k-points, with a search for the band edges over many further k-points): 16 s on 16 vCPUs (AMD EPYC).", "Together these used 33 vCPU-minutes."]}}